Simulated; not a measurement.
{"formula": "TmPt2Sn", "space_group": "P6_3/mmc", "property": "Mössbauer parameters", "of": {"nucleus": "119Sn"}, "method": {"name": "r²SCAN", "program": "our DFT code", "known_error": "In our tests its isomer shifts missed 27 measured ones by 0.12 mm/s on average, and its splittings were typically a quarter off, and too large for tin(II)."}, "notes": ["The parameters are for atoms at rest. Velocities are for the γ ray of 23.87 keV. The splitting has the sign of eQVzz, for the excited level's tabulated quadrupole moment Q of −132 mb (Stone, IAEA, INDC(NDS)-0833, 2021).", "The isomer shift is against CaSnO₃ or SnO₂, from the density at the nucleus by a straight line that is fitted to the measured shifts of 27 sites. How well it ranks similar crystals hasn't been tested. Any hyperfine field from the 4f moments of Tm is left out.", "Spin–orbit coupling is left out, which can move the gradients at and beside Pt and Sn. In our tests it moved some heavy elements' by next to nothing, and Bi's in Bi₂Se₃ by over half.", "The remaining notes are on the crystal's structure and ground state.", "Tm is calculated as trivalent, with its 4f electrons held in the core, so their moment and levels are left out. Its PAW file is pslibrary's, regenerated with an added f projector that was set by agreement with VASP.", "The ground state's values with spin–orbit coupling are our DFT code's without it, plus the changes that VASP finds in r²SCAN, since our DFT code can't add it with our PAW files that hold 4f electrons in the core."], "caution": "The crystal's structure or ground state is in some doubt; see the notes after the results.", "values": {"sites": {"Sn": {"isomer_shift_mm_per_s": 1.48, "quadrupole_splitting_mm_per_s": -1.49, "Vzz_1e21_V_per_m2": 17.9, "asymmetry": 0, "Vzz_axis": "along c"}}}, "structure": {"cell": {"a": 4.499, "c": 8.968}, "sites": [["Tm", "2c", "1/3", "2/3", 0.25], ["Pt", "4f", "1/3", "2/3", 0.5898], ["Sn", "2a", 0, 0, 0]], "relaxed_in": "r²SCAN", "starting_structure": "a calculated one from the Open Quantum Materials Database"}, "ground_state": {"method": "r²SCAN", "program": "our DFT code", "energy_above_hull_meV_per_atom": 0, "magnetic_order_without_4f_moments": "none"}, "notes_on_the_results": {"notes": ["By Löwdin's projections, Sn's valence shell holds 1.35 s and 2.91 p electrons, of which the p orbital along the axis of Vzz holds 0.87 electrons, and the two across it 1.02 each on average. These counts move charge from anions to cations, so they compare only between sites with like neighbours, and to about 0.03 electron. In our tests an imbalance of under 0.2 electron followed the gradient poorly. In a few test crystals an s electron was worth about +3.6 mm/s of shift, and a p electron −0.4.", "The remaining notes are on the crystal's structure and ground state.", "Learned potentials relaxed some other structures of this formula and put them higher, and DFT didn't calculate them, so one may still be lower."]}, "run_times": {"this_property": ["Our DFT code, r²SCAN single point with electric field gradients (8 atoms, 2,916 k-points): 10 s on 16 vCPUs (AMD EPYC).", "Our DFT code, r²SCAN single point with electric field gradients (8 atoms, 1,372 k-points): 19 s on 4 vCPUs (AMD EPYC).", "Our DFT code, r²SCAN single point (8 atoms, 726 k-points): 13 s on 4 vCPUs (AMD EPYC).", "Together these used 4.8 vCPU-minutes."]}}